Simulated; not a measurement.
{"formula": "GaAlTe3", "space_group": "Cc", "property": "surface energy and band edges", "of": {"face": "(0 1 0)", "termination": "AlTe2, with Te at 1.97 Å beneath it as cut"}, "method": {"name": "r²SCAN+rVV10 on a slab, with HSE06 for the band edges that are marked so", "program": "dft", "known_error": "In our tests on ten faces, ionisation energies were on average 0.4 eV off in HSE06 and 0.8 in r²SCAN, and up to 1.1 and 1.7 too low (MgO), and seven faces' affinities 0.3 and 0.4 eV off on average, and up to 0.9 and 1.2; the surface energy is untested."}, "notes": ["The band edges are the crystal's own, and leave out the face's states in the gap.", "The cut breaks 4.0 Al–Te (2.66 Å) bonds per nm², for the two new faces together.", "The slab is bare and stoichiometric. A learned potential (PET-OMat) chose its cut and starting positions, from which r²SCAN+rVV10 relaxed it, with its middle held. A reconstruction may have been missed.", "The remaining notes are on the crystal's structure and ground state.", "Without spin–orbit coupling, a narrow gap in r²SCAN+rVV10 of a compound of Sb, Te, Hg or Tl can be too wide as well as too narrow.", "With spin–orbit coupling a gap in r²SCAN+rVV10 is usually too narrow, so it needn't be nearer the real one than the gap without."], "values": {"surface_energy_J_per_m2": 0.47, "ionisation_energy_eV": 5.11, "electron_affinity_eV": 4.12, "ionisation_energy_hse06_eV": 5.31, "electron_affinity_hse06_eV": 3.9, "gap_at_face_eV": 0.88, "empty_surface_states_below_conduction_bottom_eV": 0.11, "tensile_surface_stress_averaged_over_directions_N_per_m": 0.0, "outer_atoms_move_out_from_slab_middle_A": {"Al": -0.5, "Te": {"least": -0.01, "greatest": 0.15}}}, "structure": {"cell": {"a": 7.243, "b": 12.686, "c": 7.218, "beta": 108.55}, "sites": [["Ga", "4a", 0, 0.2505, 0], ["Al", "4a", 0.0284, 0.0866, 0.5042], ["Te", "4a", 0.3623, 0.4225, 0.6183], ["Te", "4a", 0.3894, 0.2375, 0.1119], ["Te", "4a", 0.3994, 0.083, 0.6456]], "relaxed_in": "r²SCAN+rVV10", "starting_structure": "a calculated one, made by putting other elements into a structure from the Materials Project or the Crystallography Open Database and relaxing it with the learned potential PET-OMat", "slab": {"atoms": 30, "thickness_A": 19.0, "surface_cell": {"a": 7.22, "b": 7.24, "gamma": 108.6}}}, "ground_state": {"method": "r²SCAN+rVV10", "program": "dft", "energy_above_hull_meV_per_atom": 2, "magnetic_order": "none"}, "notes_on_the_results": {"notes": ["The values leave out spin–orbit coupling, which takes the crystal's gap from 0.99 to 0.84 eV, and can move both band edges."]}, "run_times": {"this_property": ["The learned potential PET-OMat, first guess at the structure, which DFT may not use (10 atoms): 8 s on 4 vCPUs (Intel Xeon).", "The learned potential PET-OMat, screening and relaxations of candidate slabs, 4 runs (at most 128 atoms): from 76 s (1 face) to 3.8 min (14 faces) on 16 vCPUs, summing to 8.3 min.", "r²SCAN+rVV10 relaxation in a fixed cell (20 atoms, 9 k-points, cell with vacuum, 6 steps): 49 s on 4 vCPUs (AMD EPYC 9R45).", "r²SCAN+rVV10 single point, 2 runs: 10 s (10 atoms, 36 k-points) and 21 s (20 atoms, 9 k-points, cell with vacuum) on 4 vCPUs (AMD EPYC 9R45).", "r²SCAN+rVV10 single point (10 atoms, 704 k-points): 36 s on 16 vCPUs (AMD EPYC).", "r²SCAN+rVV10 relaxation in a fixed cell, 7 runs (cell with vacuum): from 40 s (30 atoms, 9 k-points, 6 steps) to 3.5 min (30 atoms, 25 k-points, 9 steps) on 16 vCPUs (Intel Xeon), summing to 15 min.", "r²SCAN+rVV10 single point, 25 runs: from 12 s (20 atoms, 24 k-points) to 12 min (100 atoms, 24 k-points, cell with vacuum) on 16 vCPUs (Intel Xeon), summing to 59 min.", "r²SCAN+rVV10 single point, 5 runs: from 20 s (10 atoms, 36 k-points) to 56 s (10 atoms, 96 k-points) on 4 vCPUs (Intel Xeon), summing to 2.5 min.", "r²SCAN+rVV10 single point with band energies (30 atoms, 16 k-points, bands at 20 k-points, cell with vacuum): 57 s on 16 vCPUs (Intel Xeon).", "r²SCAN+rVV10 single point with band energies, 2 runs (10 atoms, bands at 1 k-point): 7 s (3×3×3 k-mesh) and 28 s (60 k-points) on 4 vCPUs (Intel Xeon).", "HSE06 single point with band energies (10 atoms, 60 k-points, bands at 4 k-points): 54 s on 16 vCPUs (Intel Xeon).", "HSE06 single point, 3 runs (9 k-points, cell with vacuum): from 1.7 min (20 atoms) to 4.2 min (30 atoms) on 16 vCPUs (Intel Xeon), summing to 8.1 min.", "Together these used 25 vCPU-hours.", "These runs were for 7 cuts of its faces together."]}}